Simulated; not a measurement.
{"formula": "Ca4AlSn3", "space_group": "I4/mcm", "property": "electric field gradients and quadrupole couplings", "method": {"name": "r²SCAN", "program": "dft", "known_error": "In our tests on 74 crystals, 83 quadrupole couplings of various elements lay typically 10% from the measured ones, and within 25% four times in five, though small ones can be far off."}, "notes": ["The gradients are for atoms at rest. Vzz is the tensor's principal value of largest size. A coupling is the size of eQVzz/h, for the isotope's tabulated quadrupole moment Q (Stone, IAEA, INDC(NDS)-0833, 2021). A site's number counts its element's sites in the structure's order.", "Spin–orbit coupling is left out, which can move the gradients at and beside Sn. In our tests it moved some heavy elements' by next to nothing, and Bi's in Bi₂Se₃ by over half."], "caution": "Some of these results are doubtful; see the notes after them.", "values": {"sites": {"Ca": {"Vzz_1e21_V_per_m2": 0.87, "asymmetry": 0.25, "isotope": "43Ca", "quadrupole_coupling_size_MHz": 0.861, "highest_NQR_line_MHz": 0.183}, "Al": {"Vzz_1e21_V_per_m2": 0.06, "asymmetry": 0.0, "Vzz_axis": "along c (towards a neighbouring Al)", "isotope": "27Al", "quadrupole_coupling_size_MHz": 0.217, "highest_NQR_line_MHz": 0.065}, "Sn1": {"Vzz_1e21_V_per_m2": 26.7, "asymmetry": 0.0}, "Sn2": {"Vzz_1e21_V_per_m2": -19.3, "asymmetry": 0.57}}}, "structure": {"cell": {"a": 12.138, "c": 6.023}, "sites": [["Ca", "16k", 0.0832, 0.2154, 0], ["Al", "4b", 0, 0.5, 0.25], ["Sn", "4a", 0, 0, 0.25], ["Sn", "8h", 0.1459, 0.6459, 0]], "relaxed_in": "r²SCAN", "starting_structure": "a calculated one from the Alexandria database"}, "ground_state": {"method": "r²SCAN", "program": "dft", "energy_above_hull_meV_per_atom": 26, "magnetic_order": "none"}, "notes_on_the_results": {"notes": ["At Al, a coarser mesh of k-points changes the gradient by 33%.", "By Löwdin's projections, Al's p orbital along the axis of Vzz holds 0.64 electrons, and the two across it 0.70 each on average. These counts move charge from anions to cations, so they compare only between sites with like neighbours, and to about 0.03 electron. In our tests an imbalance of under 0.2 electron followed the gradient poorly.", "At Ca, Sn1 and Sn2, a coarser mesh of k-points may change the gradient by up to a quarter, or by 0.04 × 10²¹ V/m² where it is small."]}, "run_times": {"this_property": ["r²SCAN single point with electric field gradients (16 atoms, 648 k-points): 19 s on 16 vCPUs (AMD EPYC).", "r²SCAN single point with electric field gradients (16 atoms, 192 k-points): 25 s on 4 vCPUs (AMD EPYC).", "r²SCAN single point (16 atoms, 192 k-points): 38 s on 4 vCPUs (AMD EPYC).", "Together these used 9.3 vCPU-minutes."]}}